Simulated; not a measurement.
{"formula": "HfNbMn", "space_group": "Imma", "property": "plasma frequency and Fermi velocity", "method": {"name": "r²SCAN", "program": "The DFT code and BoltzTraP2 26.3.1", "known_error": "In our tests on 28 metals, its plasma frequencies missed the measured ones by 13% in the median and were mostly too high, most of all in the magnets Fe and FeSn, at 1.7 and 2.6 times the measured."}, "notes": ["BoltzTraP2 interpolated the bands from 2925 irreducible k-points. The sums over the Fermi surface are at 300 K, without spin–orbit coupling. The plasma frequency is Drude's, unscreened. All electrons are taken to have one mean free path λ, which isn't calculated. Correlations that make electrons heavier are left out.", "These are the figures of the magnetic order that is given, and can change much with that order.", "The remaining notes are on the crystal's structure and ground state.", "r²SCAN can give a metal moments that are too large, or that the real one lacks, and can choose the wrong order."], "structure": {"cell": {"a": 5.249, "b": 5.33, "c": 7.629}, "sites": [["Hf", "4e", 0, 0.25, 0.6236], ["Nb", "4a", 0, 0, 0], ["Mn", "4c", 0.25, 0.25, 0.25]], "relaxed_in": "r²SCAN", "starting_structure": "a calculated one from the Alexandria database"}, "values": {"plasma_frequency_eV": 2.1, "rms_fermi_velocity_1e5_m_per_s": 2.35, "resistivity_times_mean_free_path_1e-16_ohm_m2": 29.2, "lowest_plasma_frequency_eV": 1.82, "highest_plasma_frequency_eV": 2.23, "resistivity_times_mean_free_path_along_best_axis_1e-16_ohm_m2": 25.8, "resistivity_times_mean_free_path_along_worst_axis_1e-16_ohm_m2": 33.9}, "ground_state": {"method": "r²SCAN", "program": "dft", "energy_above_hull_meV_per_atom": 50, "magnetic_order": "antiferromagnetic"}, "notes_on_the_results": {"notes": ["The plasma frequency is 2.23 eV along b, 2.21 along c and 1.82 along a, with a root mean square of 2.10. On their own k-mesh, these sums have 0.54 states per eV and atom at the Fermi level.", "The resistivity times λ is 25.8 × 10⁻¹⁶ Ω m² along c, 28.9 along b and 33.9 along a, with a harmonic mean of 29.2."]}, "run_times": {"this_property": ["r²SCAN single point with band energies, 15 runs (12 atoms, 420 k-points, spin-polarised): from 33 s (bands at 72 k-points) to 90 s (bands at 488 k-points) on 16 vCPUs (AMD EPYC), summing to 15 min.", "BoltzTraP2, band interpolation and Boltzmann transport, 5 runs (12 atoms, 18 bands): from 5 s (72 irreducible k-points) to 66 s (2,925 irreducible k-points) on 4 vCPUs (AMD EPYC), summing to 94 s.", "Together these used 4.0 vCPU-hours."]}}